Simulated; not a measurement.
{"formula": "Au3TaTe4", "space_group": "P-43m", "property": "lattice thermal conductivity", "of": {"temperature_K": 600}, "method": {"name": "the phonons' Boltzmann equation with three-phonon, four-phonon and isotope scattering, and wave-like tunnelling between branches, on forces from r²SCAN+rVV10", "program": "The DFT code, phono3py 4.13 and FourPhonon 1.3, with our own scripts for the force constants", "known_error": "In our tests near 300 K, some in PBEsol, crystals that were too anharmonic for this method or had imaginary modes came out at 0.3 to 4 times the measured value."}, "notes": ["The crystal is taken as perfectly ordered, and any mixing of its elements on one kind of site, as in a solid solution, would usually lower the conductivity, and greatly if their masses differ widely.", "Wavevectors q are in the reciprocal axes of the conventional cell.", "The values leave out spin–orbit coupling.", "The remaining notes are on the crystal's structure and ground state.", "The gap in r²SCAN+rVV10 is typically 20 to 30% too narrow, by our tests."], "caution": "Some of these results are doubtful; see the notes after them.", "structure": {"cell": {"a": 6.212}, "sites": [["Au", "3c", 0, 0.5, 0.5], ["Ta", "1b", 0.5, 0.5, 0.5], ["Te", "4e", 0.2468, 0.2468, 0.2468]], "relaxed_in": "r²SCAN+rVV10", "starting_structure": "a calculated one from the Alexandria database"}, "values": {"conductivity_W_per_m_K": null}, "ground_state": {"method": "r²SCAN+rVV10", "program": "dft", "energy_above_hull_meV_per_atom": 8, "magnetic_order": "none"}, "notes_on_the_results": {"notes": ["The conductivity isn't settled, since in displacements as large as thermal motion's at 600 K the cubic forces are 30.5% of the harmonic ones, and we trust force constants of the lattice at rest only up to 30%. Its phonons' widths are on average 7.4% of their frequencies. The fitted force constants give no imaginary phonon.", "The solution itself came to 0.86 W/(m K), as a mean over directions. That and the figures below may be far off, and count as no values. In our tests, crystals that were too anharmonic mostly came out at 0.4 to 0.9 times their measured conductivities, but CuI at 4 times. The force constants were fitted to the forces in 78 randomly displaced supercells, with Born charges found by perturbation theory with r²SCAN.", "The heat capacity is 1.37 MJ/(m³ K). In displacements as large as classical thermal motion's, the cubic forces are 30% of the harmonic ones. The strongest bonds set that figure, which says little of a loosely held atom. Over all the modes, most of which carry little heat, the phonons' widths are on average 7.4% of their frequencies, and would be 4.3% without four-phonon scattering. Four-phonon collisions make 29% of the scattering of those that carry the heat.", "Half of the heat is carried by phonons below 16 cm⁻¹, and nine tenths below 31, in a spectrum that reaches 192 and whose widest gap runs from 96 to 138. Half is carried by free paths of over 46 nm, in modes that hold 0.33% of the heat capacity. Half is carried by phonons that are faster than 1.3 km/s, and half by those that live longer than 34 ps. These medians follow whichever modes still carry the heat, so more scattering can raise them.", "By frequency, 28% of the heat is carried below 10 cm⁻¹, and from there, in steps of 5 cm⁻¹, the shares are 16, 17, 19, 9, 6 and 2%, with 3% above 40. By branch, counted from the lowest at each wavevector, the first 6 carry 34, 32, 28, 2, 1 and 2%, and the other 18 together 1%.", "These are the 8 modes with the largest shares of the heat on this mesh of 1,331 wavevectors, each with its number of equivalent wavevectors, its frequency, speed and lifetime, and their joint share: branch 1 at q = (1/11, 0, 0), ×6, 7 cm⁻¹, 1.3 km/s, 280 ps, 8.7%; branch 2 at q = (1/11, 0, 0), ×6, 7 cm⁻¹, 1.3 km/s, 280 ps, 8.7%; branch 1 at q = (1/11, 1/11, 0), ×12, 10 cm⁻¹, 1.4 km/s, 140 ps, 8.2%; branch 3 at q = (1/11, 1/11, 0), ×12, 16 cm⁻¹, 2.2 km/s, 46 ps, 7.0%; branch 3 at q = (1/11, 0, 0), ×6, 12 cm⁻¹, 2.4 km/s, 51 ps, 5.3%; branch 1 at q = (2/11, 1/11, 0), ×24, 14 cm⁻¹, 1.2 km/s, 58 ps, 3.9%; branch 3 at q = (2/11, 1/11, 0), ×24, 25 cm⁻¹, 1.8 km/s, 20 ps, 3.2%; branch 3 at q = (1/11, 1/11, 1/11), ×8, 20 cm⁻¹, 2.2 km/s, 34 ps, 3.0%. The modes nearest Γ also stand for the longer waves that the mesh misses, so their shares, and those of the lowest frequencies, depend on the mesh. The four-phonon rates are sampled at random, so the lifetime and share of a mode that is scattered mostly that way can be far off.", "It would be 43% higher without four-phonon scattering, the same with one isotope of each element, and the same by relaxation times, which treat every collision as resisting the flow. Tunnelling between modes gives 8% of it, or 0.07 W/(m K), which is left out of the shares of the heat above. Our own correction for the longest sound waves, which phono3py's mesh samples poorly, gives 16% of the conductivity. In grains of 100 nm, whose walls scatter every phonon, it is 0.54 W/(m K), or 63% as much. That includes 0.07 W/(m K) of tunnelling, which was calculated again with the walls' scattering added to the modes' widths. Of the heat in those grains, tunnelling aside, half is carried below 22 cm⁻¹ and nine tenths below 35, and the lowest three branches carry 90%. Tunnelling isn't calculated again for the mean values without four-phonon scattering and with one isotope of each element, but is held at 0.07 W/(m K).", "By the fitted force constants, the lowest optical mode at Γ is 33 cm⁻¹, with 74% of its kinetic energy on Au and 26% on Te; and the lowest mode of the waves that double the cell, at M, is 18 cm⁻¹, with 66% of its kinetic energy on Au and 34% on Te. Under 40 cm⁻¹ the fit can be off by tens of cm⁻¹, and can hide a weak instability. A mode can be low because its atoms are heavy, so these shares needn't show which atom is held most loosely.", "At 600 K its phonons are strongly damped. Heat then also shifts their frequencies, which is left out, and can change the value by a third or more.", "A separate calculation of its harmonic spectrum, by frozen waves, found no imaginary mode at its own wavevectors."]}, "run_times": {"this_property": ["Drawing of randomly displaced supercells: 1 s on 4 vCPUs (AMD EPYC).", "r²SCAN+rVV10 single point, 70 runs: from 8 s (24 atoms, 12 k-points) to 38 s (40 atoms, 18 k-points) on 16 vCPUs, summing to 17 min.", "r²SCAN+rVV10 single point, 12 runs (24 atoms): from 16 s to 25 s (both of those: 2×2×2 k-mesh) on 4 vCPUs (AMD EPYC), summing to 4.2 min.", "r²SCAN DFPT permittivity and Born charges with their ground state (8 atoms, 54 k-points, further k-points of its own for the field's response): 54 s on 4 vCPUs (AMD EPYC).", "phono3py and FourPhonon, phonon Boltzmann transport with three-phonon scattering and randomly sampled four-phonon processes, after a fit of force constants to given forces (8 atoms, 1,331 three-phonon q-points): 55 s on 16 vCPUs (Intel Xeon).", "Together these used 5.0 vCPU-hours."]}}